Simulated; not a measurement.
{"formula": "Cs4CuAgP2", "space_group": "C2/m", "property": "band gap", "method": {"name": "HSE06, without phonons or spin–orbit coupling, but for the values that name the coupling", "program": "dft", "known_error": "In our tests on 80 compounds of Cu or Ag, HSE06 missed the measured gap by 0.35 eV on average, and was usually too narrow."}, "notes": ["Coordinates of k are in the reciprocal axes of the conventional cell."], "values": {"band_gap_eV": 1.56, "gap_type": "indirect", "valence_top_at": "Γ", "conduction_bottom_at": "zone-boundary point k = (0.5, 0.5, 0)", "least_direct_gap_eV": 1.67, "least_direct_gap_at": "Γ", "band_gap_with_spin_orbit_eV": 1.56}, "structure": {"cell": {"a": 7.687, "b": 10.932, "c": 6.252, "beta": 91.08}, "sites": [["Cs", "8j", 0.1474, 0.3304, 0.2505], ["Cu", "2a", 0, 0, 0], ["Ag", "2c", 0, 0, 0.5], ["P", "4i", 0.2244, 0, 0.2304]], "relaxed_in": "r²SCAN+rVV10", "starting_structure": "a calculated one from the Open Quantum Materials Database"}, "ground_state": {"method": "r²SCAN+rVV10", "program": "dft", "energy_above_hull_meV_per_atom": 2, "band_gap_eV": 1.04, "magnetic_order": "none"}, "notes_on_the_results": {"notes": ["Spin–orbit coupling doesn't change the gap in r²SCAN on this structure, and so is taken not to change HSE06's."]}, "run_times": {"this_property": ["HSE06 single point with band energies (8 atoms, 64 k-points, bands at 1 k-point): 18 s on 16 vCPUs (AMD EPYC).", "r²SCAN single point, 2 runs (8 atoms): 7 s (36 k-points) and 14 s (150 k-points) on 4 vCPUs (Intel Xeon).", "r²SCAN single point with band energies, 2 runs (8 atoms, 36 k-points): 13 s (bands at 42 k-points) and 28 s (bands at 79 k-points) on 4 vCPUs (Intel Xeon).", "r²SCAN+SOC single point with band energies (8 atoms, 36 k-points, with a search for the band edges over many further k-points): 14 s on 16 vCPUs (AMD EPYC).", "Together these used 13 vCPU-minutes.", "Of these, the runs added for a study of the band edges with spin–orbit coupling (methods run: r²SCAN, r²SCAN+SOC) used 7.9 vCPU-minutes.", "A calculation may also rest on runs that weren't added for it."]}}